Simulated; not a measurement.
{"material": "amorphous Ga₅₀Zn₂₇In₂₃ oxide", "nominal_atomic_percent": {"Ga": 21.14, "In": 9.73, "O": 57.72, "Zn": 11.42}, "how_its_cells_were_made": "The learned potential PET-MAD-S 1.6 cooled 6 melts of about 101 atoms (starting temperature 3300 to 3600 K) at 72 to 80 K/ps, with its pressure corrected to DFT's, to 45% of their starting temperature, and then to 300 K in a few ps. VASP, in r²SCAN+rVV10 without spin, then relaxed each glass's atoms and volume at 0 K. Springs kept the hot anions from pairing. So fast a quench leaves more disorder than a real glass has, and the composition may really crystallise or unmix.", "cell": "Number 2 of 6. One cell's values scatter about the glass's.", "atoms_in_the_cell": {"Ga": 22, "In": 10, "O": 60, "Zn": 12}, "structure": {"method": "A learned potential's quench, last relaxed in r²SCAN+rVV10 by our DFT code.", "cubic_cell_side_angstrom": 10.856, "positions_angstrom": {"Ga": [[0.87, 5.11, 1.63], [0.31, 0.98, 6.97], [9.84, 3.83, 3.73], [8.69, 10.52, 6.59], [9.11, 3.58, 0.54], [1.16, 10.54, 9.81], [5.67, 7.65, 3.27], [6.56, 9.56, 8.13], [5.14, 2.49, 4.72], [3.03, 2.53, 2.21], [8.65, 0.97, 2.41], [5.48, 6.85, 6.56], [0.72, 7.31, 3.85], [6.97, 4.03, 9.2], [9.04, 9.08, 9.53], [2.55, 10.05, 5.07], [5.79, 1.26, 1.44], [3.29, 6.64, 1.52], [5.43, 1.74, 7.53], [7.08, 5.2, 4.74], [4.21, 3.46, 10.3], [2.43, 8.14, 10.26]], "In": [[0.6, 8.44, 7.12], [2.09, 2.63, 5.5], [8.9, 6.17, 7.22], [10.75, 6.36, 9.69], [6.35, 10.6, 4.49], [3.2, 9.96, 2.22], [3.68, 5.27, 4.25], [0.96, 3.07, 9.57], [8.69, 6.77, 2.04], [10.42, 10.13, 4.0]], "O": [[7.07, 6.35, 3.35], [4.8, 7.04, 4.86], [2.23, 0.91, 2.35], [1.99, 6.12, 3.16], [9.46, 7.57, 0.08], [1.33, 0.63, 5.38], [1.5, 9.12, 3.79], [1.68, 9.33, 0.68], [9.61, 7.89, 8.21], [4.86, 5.5, 7.63], [5.55, 4.28, 4.79], [8.29, 10.62, 8.48], [4.5, 2.61, 1.07], [4.4, 5.32, 2.18], [2.54, 8.87, 6.43], [10.1, 9.55, 5.92], [10.56, 5.15, 7.88], [4.11, 10.49, 4.25], [1.4, 7.51, 8.88], [5.55, 4.75, 10.26], [5.94, 1.56, 3.23], [6.79, 3.08, 7.66], [6.35, 1.45, 5.79], [7.13, 9.61, 6.3], [10.27, 5.4, 2.78], [7.5, 0.61, 1.0], [10.24, 2.09, 10.66], [0.57, 10.42, 8.07], [3.99, 7.31, 10.68], [10.66, 4.63, 10.84], [8.5, 4.09, 5.01], [9.23, 2.76, 2.33], [6.53, 9.22, 2.97], [2.77, 4.16, 9.4], [2.92, 9.76, 9.37], [4.04, 8.08, 2.41], [8.47, 0.26, 4.09], [7.25, 6.42, 6.12], [2.54, 4.75, 5.95], [10.13, 8.13, 2.88], [1.95, 1.27, 10.33], [7.86, 5.63, 8.96], [8.01, 5.01, 1.06], [4.04, 2.43, 6.46], [3.46, 3.02, 3.91], [1.61, 6.51, 0.64], [10.22, 10.15, 10.42], [1.15, 2.5, 7.54], [7.16, 8.84, 9.81], [0.18, 6.9, 5.58], [4.8, 2.08, 9.3], [10.32, 0.13, 2.12], [7.79, 2.83, 10.29], [4.82, 10.62, 0.81], [6.66, 7.32, 1.09], [1.6, 3.43, 1.53], [5.18, 10.79, 8.05], [5.32, 8.1, 7.89], [9.42, 1.36, 6.55], [0.35, 3.56, 4.85]], "Zn": [[0.65, 5.07, 6.17], [3.51, 4.15, 7.52], [10.65, 9.1, 1.2], [3.8, 9.39, 7.7], [0.67, 1.43, 1.22], [8.0, 2.6, 6.21], [3.95, 0.47, 9.95], [4.69, 6.37, 9.26], [6.13, 5.28, 1.35], [7.46, 6.89, 10.27], [8.63, 1.06, 10.0], [6.26, 9.22, 0.89]]}}, "density": {"method": "The volume that VASP's r²SCAN+rVV10 gave after the learned potential's quench.", "known_error": "It was 4% from the measured density (root mean square) in 45 oxide glasses and dense films.", "g_per_cm3": 5.75}, "thermal_conductivity": {"method": "Calculated by the harmonic theory of Allen and Feldman, in r²SCAN+rVV10 without spin, by our plane-wave PAW DFT code. That relaxed the cell's atoms again at its volume, to 0.003 eV/Å, and found its force constants by perturbation theory, at 500 eV and Γ. They were interpolated to 4×4×4 wavevectors, with the long-ranged forces of the Born charges. A mode's diffusivity sums its couplings to the others by the heat flux, and we gave that sum's delta function a Gaussian's standard deviation of 0.96 meV, which is four spacings of the lower half of the modes. The modes have Bose–Einstein statistics, and the structure is frozen at every temperature. Anharmonicity, the long free paths of sound waves, any electrons' heat and a film's interfaces are left out.", "known_error": "It usually reads low, and it failed its check on films. For about 55 bulk oxide glasses at room temperature, it gave a median 0.8 of the measured value, and 0.65 to 1.1 for eight in ten. About a quarter of those were measured as diffusivities, which we multiplied by our own heat capacities. For 19 oxide and nitride films the median was 0.8 too, but that range was 0.5 to 1.6, and it predicted the changes between one laboratory's films no better than assuming none. In–Zn and In–Ga–Zn oxides read 0.45 to 0.75, and no oxide of Hf or Zr could be checked. Other temperatures are nearly unchecked, and the cold values can be much lower still, as Si₃N₄'s was at 100 K.", "at_300_k_w_per_m_k": 0.816, "along_x_y_and_z_at_300_k_w_per_m_k": [0.805, 0.81, 0.832], "by_temperature_w_per_m_k": {"100 K": 0.463, "150 K": 0.609, "200 K": 0.705, "250 K": 0.77, "300 K": 0.816, "400 K": 0.871, "500 K": 0.901, "600 K": 0.918}}, "dielectric_response": {"method": "Perturbation theory in r²SCAN+rVV10 by our DFT code, on a shifted 2×2×2 mesh, with the ions' part from the harmonic modes at Γ. One soft mode can dominate that part in a cell.", "known_error": "These weren't themselves checked against measurements. In 356 oxide cells both constants were a median 2% above those of a method in VASP, whose static constant erred by about 25% against measured oxides. That one was 1.6 to 1.8 times too high for five of nine films with much La or Zr, and only 0.4 to 0.6 of the four highest measured constants, those of Nb₂O₅, SrTa₂O₆, LaLuO₃ and a bismuth borate.", "electronic_dielectric_constant": 3.9, "static_dielectric_constant": 15.9, "mean_born_charges_e": {"Ga": 2.9, "In": 3.26, "O": -2.04, "Zn": 2.14}}, "run_times": ["r²SCAN+rVV10 relaxation, perturbation theory with a field and Allen–Feldman sums in our DFT code (104 atoms): 754 s on 16 vCPUs (AMD EPYC)."]}